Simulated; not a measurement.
{"title": "HBr turning NH₂ into NH₃, on bare β-Mo₂N(001) (after 2 HBr)", "sort": "an anion's removal by an acid", "process": "chemical etching, by neutral molecules or atoms in a vacuum, with no ions, light or solvent", "equation": "*Mo + *NH₂ + HBr(g) → *Mo–Br + NH₃(g)", "notation": "A star marks an atom that is bound to the rest of the solid, a dot a dangling bond, and (g) one molecule or atom in the gas. A cation is written with every halogen that touches it, shared ones included, and without its other anions, so that isn't its valence.", "surface": "bare β-Mo₂N(001). The surface had already been through *Mo + *N + HBr(g) → *Mo–Br + *N–H. Then came *Mo + *NH + HBr(g) → *Mo–Br + *NH–H. Each earlier step gave the lowest such product that a search found, whatever its barrier.", "molecules": ["HBr, hydrogen bromide"], "series": [{"series": "A molecule parts over two of the surface's atoms (the etchant: HBr; the proton's relay: none; the earlier steps: 2 × HBr on one anion; the atoms to which its halves are drawn: a cation and NH₂)", "what_changes": "the surface and its site", "here": "bare β-Mo₂N(001); Mo and NH₂"}, {"series": "A molecule parts over two of the surface's atoms (the etchant: HX; the proton's relay: none; the surface: bare β-Mo₂N(001); the earlier steps: 2 × HX on one N; the atoms to which its halves are drawn: Mo and NH₂)", "what_changes": "the halogen X", "here": "Br"}], "method": {"slab": "The slab was cut from the bulk crystal, with 4 atomic layers. The lowest 2 are held at the bulk's places. The best arrangements from annealing with the learned potential PET-MAD-S were at most 0.01 eV lower in DFT. For this record DFT relaxed all but the 48 held atoms of the slab's 100 (Mo₆₄N₃₂H₂Br₂), in a periodic cell of 12.01 by 12.01 Å at 90° (1.44 nm²) that is 25 Å high.", "dft": "Plane-wave PAW DFT, with a cutoff of 510 eV (around which the plane waves fade out), a 3×3 mesh of k-points centred on Γ, Gaussian smearing of 0.2 eV and a dipole correction. Each gas is one molecule in a box, at the same cutoff. Structures were converged on r²SCAN+rVV10's own forces, to 0.03 eV/Å unless a doubt says otherwise, by our optimiser, in which a learned potential only chooses the next point. Each energy is then a single point with a search for lower electronic states, magnetic ones included. The values in rev-vdW-DF2 and RPBE are such single points on r²SCAN+rVV10's structures, and not those methods' own minima or saddles. RPBE has no dispersion term, so can put a state that dispersion binds, as it does a large adsorbed molecule, far too high.", "search": "Paths were searched with the potential PET-MAD (PET-MAD-S 1.6, learned from r²SCAN without spin), with D3(BJ) added. From 6 choices of reacting atoms it relaxed 240 poses with the bonds half made, tried to climb from 31 of them to saddles, and drove the bonds from 78 other starts, and found 0 paths. The choices were of these sorts: over two bonded atoms; over two atoms that aren't bonded. 2 of the lowest paths were then tried in DFT. A path, or another reaction altogether, may exist. Beside those counts, a second search from 34 new starts, with another learned potential, offered DFT two further paths. The lowest product was also sought by a second search, from new starts.", "zero_point_terms": "They are harmonic, from the vibrations of 19 atoms at and around the reacting bonds, with all the others held.", "warnings": "The optimiser's points go through the program's interface for dynamics, which can warn of a trajectory's energy whenever the search jumps to an unrelated structure. A real change of electronic state at a given structure shows against its single point, and is then listed as a doubt."}, "known_errors": ["This sort of step hasn't been checked against measurements. Where 17 saddles from the same search were set against experiments, mostly for small molecules on silicon and metals, r²SCAN+rVV10's energy from the gas was off by 0.38 eV on average (70% of their mean size), and too low in 16. In a related check of 14 measured bonds of H, O, Cl and I atoms to metals, r²SCAN+rVV10 overbound by a mean 12% (28% in the four with a halogen), where RPBE erred by 5%.", "In a random 44 steps with a whole barrier, a harder search from another seed moved that by a mean 0.04 eV (3%), and lowered no highest saddle by over 0.05 eV, but in two it found only a barrier 0.3 or 0.5 eV (5 or 48%) higher. Of eight with a partial or stray path, it lowered one by 1.05 eV (75% of those barriers' mean). Of 11 with no barrier, it gave a saddle in one. ", "Energies are electronic ones, extrapolated to no smearing, with no zero-point, thermal or entropy terms and no spin–orbit coupling. They hold for this slab and coverage, and the slab's size wasn't varied for this case.", "A surface that earlier steps prepared may not be in its lowest form. "], "doubts": ["Some of these results are doubtful; see the notes after them."], "reacting_bonds": {"mechanism_searched": "The molecule's Br goes to Mo. Its H goes to NH₂, which leaves as NH₃.", "where_the_product's_search_began": "over two atoms that aren't bonded", "bonds_to_form": ["Mo94–Br101", "N81–H102"], "bonds_to_break": ["Br101–H102"], "bonds_free_to_break_or_stay": ["N81–Mo80", "N81–Mo93"]}, "outcome": "No path for this step was found, so the barrier is unknown. The search ended thus: “A fragment took another site first.” The product is the lowest that a separate search with the potential found, relaxed by DFT.", "values": [{"quantity": "barrier", "definition": "No path was found.", "eV": null}, {"quantity": "reaction energy", "definition": "The energy of the products apart less that of the reactants apart. It's negative where the step releases energy.", "eV": {"r²SCAN+rVV10": -0.93, "rev-vdW-DF2": -0.82, "RPBE": -0.83}, "agreement": "The slab's 2 methods with dispersion agree on the sign, and span 0.11 eV, or 12% of r²SCAN+rVV10's value. RPBE, without dispersion, has the same sign as r²SCAN+rVV10.", "zero_point_term_to_add_eV": {"r²SCAN+rVV10": 0.07}}], "notes": ["In rev-vdW-DF2 the atoms' moments differ much from r²SCAN+rVV10's in the surface before the step and the surface after the step.", "In RPBE the atoms' moments differ much from r²SCAN+rVV10's in the surface before the step and the surface after the step."], "states": {"about": "All of these are r²SCAN+rVV10's, unless a key names another method. An atom's number is its place in the cell, and a bonded neighbour is any atom within about 1.3 times the sum of the covalent radii, which at a saddle can be a mere contact. Stiff vibrations are the harmonic ones above 1300 cm⁻¹, of the atoms around the reacting bonds alone. Atoms' moments are Hirshfeld's. Where a molecule has no bound empty level, its LUMO is a state of its box. A d band's centre is taken from 10 eV below the Fermi level to 5 eV above. The dipole is the whole cell's, and is positive where its positive end is on top.", "in_order": [{"state": "the surface before the step", "is": "a minimum", "lengths_Å": {"N81–Mo80": 2.14, "N81–Mo93": 2.2}, "stiff_vibrations_per_cm": [1520, 3408, 3512], "bonded_neighbours_Å": {"Mo80": "N81 2.14, N84 2.29, Mo56 2.58, Mo72 2.60, Mo65 2.77, Mo94 3.14", "N81": "H98 1.02, H100 1.02, Mo80 2.14, Mo93 2.20", "Mo93": "N64 2.02, N88 2.12, N81 2.20, Br97 2.90, Mo77 3.17", "Mo94": "N57 2.00, N82 2.09, Br99 2.65, Mo80 3.14"}, "bader_charges_e": {"Mo80": 0.65, "N81": -1.28, "Mo93": 1.04, "Mo94": 0.84}, "moments_muB": {"cell": -0.04, "Mo80": -0.03, "N81": 0.0, "Mo93": -0.02, "Mo94": 0.0}, "work_function_eV": 3.92, "d_band_centres_from_the_fermi_level_eV": {"Mo80": -0.39, "Mo93": -0.53, "Mo94": -0.49}, "cell's_moment_by_method_muB": {"r²SCAN+rVV10": 0.0, "rev-vdW-DF2": 0.0, "RPBE": 0.0}, "dipole_e_Å": 0.17}, {"state": "the arriving gas", "is": "a molecule of HBr", "lengths_Å": {"Br101–H102": 1.42}, "stiff_vibrations_per_cm": [2637], "bonded_neighbours_Å": {"Br101": "H102 1.42", "H102": "Br101 1.42"}, "bader_charges_e": {"Br101": -0.13, "H102": 0.13}, "homo_lumo_gap_eV": {"r²SCAN+rVV10": 6.8}}, {"state": "the surface after the step", "is": "a minimum", "lengths_Å": {"Mo94–Br101": 2.66}, "bonded_neighbours_Å": {"Mo80": "N84 2.25, Mo56 2.62, Mo65 2.63, Mo72 2.71, Mo93 3.15, Br101 2.65", "Mo93": "N64 2.00, N88 2.09, Br97 2.63, Mo80 3.15", "Mo94": "N57 2.02, N82 2.12, Br101 2.66, Br99 2.89, Mo77 3.19", "Br101": "Mo80 2.65, Mo94 2.66"}, "bader_charges_e": {"Mo80": 0.49, "Mo93": 0.86, "Mo94": 0.91, "Br101": -0.57}, "moments_muB": {"cell": -0.28, "Mo80": -0.04, "Mo93": -0.02, "Mo94": 0.02, "Br101": 0.0}, "work_function_eV": 4.18, "cell's_moment_by_method_muB": {"r²SCAN+rVV10": 0.3, "rev-vdW-DF2": 0.0, "RPBE": 0.0}, "dipole_e_Å": -0.03, "other_bonds_since_the_reactants": "Mo77–Br97, Mo78–Br99, Mo80–Br101 and Mo95–Br99 formed, and Mo76–Br97, Mo77–Br99 and Mo90–Br97 parted"}, {"state": "the leaving gas", "is": "a molecule of NH₃", "lengths_Å": {"N81–H102": 1.01}, "stiff_vibrations_per_cm": [1669, 1669, 3474, 3591, 3592], "bonded_neighbours_Å": {"N81": "H98 1.01, H102 1.01, H100 1.01", "H102": "N81 1.01"}, "bader_charges_e": {"N81": -1.05, "H102": 0.35}, "homo_lumo_gap_eV": {"r²SCAN+rVV10": 6.23}}]}, "structures": {"about": "Positions in Å of the reacting groups and the atoms that hold them, with the vacuum along +z. The minima and saddles are r²SCAN+rVV10's. The slab is periodic in its plane, so two bonded atoms may be printed a cell apart.", "the surface before the step": "Mo56 0.01 12.00 10.28; N57 1.49 13.49 10.09; N64 -1.50 10.53 10.12; Mo65 3.02 12.05 10.29; Mo72 -0.02 9.00 10.29; Mo77 -1.41 13.57 11.86; Mo80 1.37 10.50 11.89; N81 0.02 10.46 13.56; N82 3.10 15.12 12.42; N84 2.98 8.95 12.38; N88 -3.07 8.87 12.38; Mo93 -1.66 10.42 12.13; Mo94 1.68 13.62 12.08; Br97 -3.33 11.80 14.05; H98 0.08 9.65 14.17; Br99 0.00 13.81 14.12; H100 0.00 11.29 14.14", "the surface after the step": "Mo56 0.01 12.01 10.30; N57 1.48 13.50 10.13; N64 -1.48 10.52 10.10; Mo65 3.02 12.05 10.30; Mo72 -0.03 8.99 10.29; Mo77 -1.54 13.41 11.87; Mo80 1.53 10.56 11.87; N82 3.17 15.14 12.40; N84 3.07 9.01 12.37; N88 -3.11 8.92 12.42; Mo93 -1.61 10.33 12.09; Mo94 1.62 13.72 12.12; Br97 -1.81 12.01 14.11; Br99 0.20 15.36 14.04; Br101 1.99 11.95 14.07"}, "notes_on_the_results": {"doubts": ["In r²SCAN+rVV10 this slab is slightly lower with weak magnetic moments, which may be an artefact of the functional.", "One of the potential's lowest adsorbed complexes reacted as DFT relaxed it, by this step or another, so there may be a way with no barrier."]}, "run_times": ["search for the lowest product with the learned potential PET-MAD and D3(BJ), 3 runs (98 to 102 atoms): 339 to 530 s each on 16 vCPUs (AMD EPYC).", "r²SCAN+rVV10 relaxation, with the learned potential PET-MAD choosing the steps (96 atoms): 203 s on 16 vCPUs (AMD EPYC).", "r²SCAN+rVV10 single point, with a search for lower electronic states (96 atoms): 5,245 s on 16 vCPUs (Intel Xeon).", "r²SCAN+rVV10 relaxation of a molecule in the DFT code, with the learned potential PET-MAD choosing the steps, 3 runs (2 to 4 atoms): 11 to 38 s each on 8 vCPUs (AMD EPYC, Intel Xeon).", "r²SCAN+rVV10 single point of a molecule in the DFT code, with a search for lower electronic states, 3 runs (2 to 4 atoms): 13 to 21 s each on 8 vCPUs (AMD EPYC).", "r²SCAN+rVV10 relaxation, with the learned potential PET-MAD choosing the steps, 15 runs (98 to 102 atoms): 1,011 to 4,996 s each on 32 vCPUs (AMD EPYC, AMD EPYC 9755, Intel Xeon).", "r²SCAN+rVV10 single point, with a search for lower electronic states, 15 runs (98 to 102 atoms): 1,224 to 4,712 s each on 32 vCPUs (AMD EPYC, AMD EPYC 9755, Intel Xeon).", "relaxations with the learned potential PET-MAD and D3(BJ), 2 runs (98 to 100 atoms): 123 to 163 s each on 8 vCPUs (AMD EPYC, Intel Xeon).", "search for the step's paths with the learned potential PET-MAD and D3(BJ), 2 runs (102 atoms): 3,621 to 8,647 s each on 16 vCPUs (AMD EPYC, Intel Xeon).", "starts for a second search with the learned potential PET-MAD and D3(BJ), 2 runs (102 atoms): 185 to 205 s each on 8 vCPUs (AMD EPYC, Intel Xeon).", "searches for saddles and their ends with a learned potential, and not DFT, 2 runs (102 atoms): 36 to 37 s each on one shared H100.", "single points on a second search's paths with the learned potential PET-MAD and D3(BJ), 2 runs (102 atoms): 159 to 241 s each on 4 vCPUs (AMD EPYC, Intel Xeon).", "r²SCAN+rVV10 search for saddles and their ends in the DFT code, with the learned potential PET-MAD choosing the steps, 2 runs (102 atoms): 24,379 to 25,181 s each on 32 vCPUs (Intel Xeon, Intel Xeon 6975P-C).", "first guesses at the step's saddles with the learned potential PET-MAD and D3(BJ) (102 atoms): 222 s on 16 vCPUs (AMD EPYC).", "relaxations with a learned potential, and not DFT (98 atoms): 24 s on one shared H100.", "checks of the proposed structures with the learned potential PET-MAD and D3(BJ) (102 atoms): 41 s on 8 vCPUs (Intel Xeon).", "rev-vdW-DF2 single point of a molecule in the DFT code, with a search for lower electronic states, 2 runs (2 to 4 atoms): 11 to 12 s each on 8 vCPUs (AMD EPYC).", "RPBE single point of a molecule in the DFT code, with a search for lower electronic states, 2 runs (2 to 4 atoms): 6 to 9 s each on 8 vCPUs (AMD EPYC).", "rev-vdW-DF2 single point, with a search for lower electronic states, 2 runs (98 to 100 atoms): 236 to 374 s each on 32 vCPUs (AMD EPYC, AMD EPYC 9755).", "RPBE single point, with a search for lower electronic states, 2 runs (98 to 100 atoms): 273 to 312 s each on 32 vCPUs (AMD EPYC).", "r²SCAN+rVV10 force constants by finite differences in the DFT code, 2 runs (98 to 100 atoms): 5,098 to 8,252 s each on 32 vCPUs (AMD EPYC, Intel Xeon).", "r²SCAN+rVV10 force constants by finite differences in the DFT code, 2 runs (2 to 4 atoms): 19 to 50 s each on 8 vCPUs (AMD EPYC)."]}